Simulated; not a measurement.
{"formula": "PbVO3Cl", "space_group": "Pnma", "property": "an insulator's optical gap, which is its quasiparticle gap less the exciton's binding", "method": {"name": "G₀W₀ with the Bethe–Salpeter equation, starting from the crystal as relaxed in r²SCAN+rVV10", "program": "dft", "as_run": ["Optical gap by G₀W₀ and the Bethe–Salpeter equation, in the DFT code, from r²SCAN's states on its structure from r²SCAN+rVV10. Spin–orbit coupling, phonons and the ions' screening are left out."], "by_quantity": ["optical gap: G₀W₀ and the Bethe–Salpeter equation, for the lowest exciton, which may be dark or indirect; estimated for the indirect exciton, with the direct one at 2.87 eV"], "in_general": "The lowest singlet exciton's binding energy is taken off G₀W₀'s gap from r²SCAN. Spin–orbit coupling, phonons and the ions' screening are left out. The result missed 45 measured optical gaps above 3 eV by 0.4 eV on average, against HSE06's 0.8. It averaged 0.3 eV too low above 5 eV. Those tests extrapolated the basis, where this calculation takes the DFT code's correction for it, and their errors needn't hold where compact d or f levels form a band edge. The DFT code calculates the quasiparticle levels and solves the equation. Our own scripts extrapolate both in k-points, apply the DFT code's correction for the incomplete basis, subtract the binding from the gap, and use the Wannier–Mott formula for an exciton that is too wide.", "caveats": ["No parameter was fitted to measurement, but r²SCAN is G₀W₀'s usual start here because it came nearest to measured gaps in tests, which may have included this crystal."]}, "notes": ["Optical gap by G₀W₀ and the Bethe–Salpeter equation, in the DFT code, from r²SCAN's states on its structure from r²SCAN+rVV10. Spin–orbit coupling, phonons and the ions' screening are left out."], "caution": "Some of these results are doubtful; see the notes after them.", "structure": {"cell": {"a": 10.026, "b": 5.247, "c": 7.093}, "sites": [["Pb", "4c", 0.1743, 0.25, 0.1051], ["V", "4c", 0.0287, 0.25, 0.5684], ["O", "4c", 0.1404, 0.25, 0.7313], ["O", "8d", 0.0894, 0.0061, 0.3875], ["Cl", "4c", 0.3951, 0.25, 0.4461]], "relaxed_in": "r²SCAN+rVV10", "starting_structure": "a measured one from the Crystallography Open Database"}, "values": {"optical_gap_by_G₀W₀_and_the_Bethe–Salpeter_equation_in_eV": "2.69 (estimated for the indirect exciton, with the direct one at 2.87 eV)", "energy_of_the_lowest_direct_exciton_by_G₀W₀_and_the_Bethe–Salpeter_equation_in_eV": 2.87, "excess_of_the_least_direct_gap_over_the_band_gap_by_G₀W₀_before_the_exciton_in_eV": 0.19, "binding_energy_of_the_exciton_that_the_optical_gap_counts_in_eV": 0.85, "band_gap_by_G₀W₀_before_the_exciton_in_eV": 3.54, "is_found_to_have_a_dark_or_weak_lowest_exciton_with_no_bright_line_within_0.4_eV_(counted_as_no_if_its_brightness_isn't_calculated)": false}, "notes_on_the_results": {"notes": ["Band gap by G₀W₀: 3.54 eV, indirect, from the zone-boundary point k = (0, 0.5, 0.5) to the zone-boundary point k = (0.5, 0, 0.5). The least direct gap is 3.72 eV, at Γ. In r²SCAN+rVV10 the valence-band top lies elsewhere, at a point near k = (0.13, 0, 0). G₀W₀ puts the band there 0.09 eV below its own top. Here k is in the reciprocal axes of the conventional cell.", "On r²SCAN's bands, all moved by one shift, the equation binds the lowest singlet exciton by 0.71 eV below the least direct gap, with an electronic permittivity of 4.79 in the random-phase approximation, after numerical corrections to the 0.68 and 0.68 eV that meshes of 32 and 72 k-points give. On G₀W₀'s own levels, by a run on a coarse mesh, that becomes 0.85 eV.", "The lowest singlet is dark, with an oscillator strength under 0.0001 per nm³. It sets the optical gap all the same, since it can still absorb a little, by itself or with a phonon. The first bright line lies about 33 meV above it.", "Optical gap: 2.69 eV, with a numerical error of about 0.25 eV. That error's share from the basis isn't measured for this crystal, but is taken as 40% of G₀W₀'s correction for it, and at least 0.25 eV. The optical gap is an estimate of the indirect exciton's energy. Only the direct exciton is calculated, which lies at 2.87 eV, and the indirect one is taken to be bound as strongly. A compact exciton gains less from an indirect gap, so the real edge may lie somewhat higher. Light makes an indirect exciton only with a phonon, so absorption begins weakly.", "The compact d levels of V converge very slowly with the basis in GW, so where they form a band edge, the gap rests on the DFT code's correction for that basis, and may be off by a few tenths of an eV. But its accuracy isn't established for V, where the error may be larger. Spin–orbit coupling narrows r²SCAN's gap by 0.02 eV, which isn't included."], "on_the_method": {"caveats": ["The optical gap is an estimate of the indirect exciton's energy.", "The compact d levels of V converge very slowly with the basis in GW, so where they form a band edge, the gap rests on the DFT code's correction for that basis, and may be off by a few tenths of an eV. But its accuracy isn't established for V, where the error may be larger."], "uncertainty_of_the_calculation": {"optical gap": "0.25 eV"}}}, "run_times": {"this_calculation": ["G₀W₀@r²SCAN quasiparticle energies with their ground state (24 atoms, 8 k-points, 951 bands, 100 eV screening cutoff): 1.7 min on 4 vCPUs (Intel Xeon).", "G₀W₀@r²SCAN quasiparticle energies with their ground state (24 atoms, 16 k-points, 951 bands, 100 eV screening cutoff): 37 s on 16 vCPUs (AMD EPYC).", "G₀W₀@r²SCAN quasiparticle energies without the basis correction, with their ground state (24 atoms, 16 k-points, 951 bands, 100 eV screening cutoff): 96 s on 16 vCPUs (Intel Xeon).", "G₀W₀@r²SCAN quasiparticle energies with the basis correction, with their ground state (24 atoms, 16 k-points, 619 bands, 101 eV screening cutoff): 90 s on 16 vCPUs (Intel Xeon).", "r²SCAN+rVV10 single point with band energies (24 atoms, 36 k-points, bands at 2 k-points): 11 s on 4 vCPUs (AMD EPYC).", "r²SCAN single point (24 atoms, 36 k-points): 14 s on 4 vCPUs (AMD EPYC).", "r²SCAN single point (24 atoms, 108 k-points): 11 s on 16 vCPUs (AMD EPYC).", "r²SCAN single point with band energies, 4 runs (24 atoms): from 9 s (108 k-points, bands at 12 k-points) to 15 s (36 k-points, bands at 64 k-points) on 16 vCPUs (AMD EPYC), summing to 49 s.", "r²SCAN single point with band energies, 2 runs (24 atoms, 36 k-points): 12 s (bands at 2 k-points) and 22 s (bands at 16 k-points) on 4 vCPUs (AMD EPYC).", "r²SCAN DFPT permittivity and Born charges with their ground state (24 atoms, 72 k-points, 192-point k-mesh for the field's response in a reduced basis): 3.3 min on 16 vCPUs (AMD EPYC).", "BSE@r²SCAN singlet and triplet excitons with their ground state and RPA screening, 4 runs (24 atoms, 26 valence and 12 conduction bands, 300 empty bands in the screening, 50 eV screening cutoff): from 35 s (18 k-points) to 8.6 min (72 k-points) on 16 vCPUs (AMD EPYC), summing to 13 min.", "BSE@r²SCAN singlet and triplet excitons with their ground state and RPA screening (24 atoms, 18 k-points, 52 valence and 47 conduction bands, 978 empty bands in the screening, 110 eV screening cutoff): 4.3 min on 32 vCPUs (AMD EPYC).", "BSE@G₀W₀@r²SCAN singlet exciton with its quasiparticle energies and ground state (24 atoms, 32 k-points, 26 valence and 12 conduction bands, 847 empty bands in the screening, 100 eV screening cutoff): 86 min on 16 vCPUs (AMD EPYC).", "r²SCAN+SOC single point with band energies (24 atoms, 36 k-points, with a search for the band edges over many further k-points): 30 s on 16 vCPUs (Intel Xeon).", "Together these used 31 vCPU-hours."]}}